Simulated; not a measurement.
{"formula": "Cs2PdI2Cl2", "space_group": "Pmm2", "property": "band gap", "method": {"name": "HSE06, without phonons or spin–orbit coupling, but for the values that name the coupling", "program": "dft", "known_error": "We have no test on such crystals, and in our tests on nine compounds of Pd, Pt or Ir without moments, none an oxide, fluoride or chloride, HSE06 missed the measured gap by 0.3 eV on average, either way."}, "notes": ["The change that spin–orbit coupling makes to the gap is from HSE06 made self-consistent with it.", "Coordinates of k are in the reciprocal axes of the conventional cell."], "structure": {"cell": {"a": 4.774, "b": 7.829, "c": 7.823}, "sites": [["Cs", "1a", 0, 0, 0], ["Cs", "1b", 0, 0.5, 0.4011], ["Pd", "1c", 0.5, 0, 0.4554], ["I", "2h", 0.5, 0.2357, 0.689], ["Cl", "2h", 0.5, 0.2137, 0.2404]], "relaxed_in": "r²SCAN+rVV10", "starting_structure": "a calculated one from the Open Quantum Materials Database"}, "values": {"band_gap_eV": 2.2, "gap_type": "indirect", "valence_top_at": "zone-boundary point k = (0.5, 0, 0)", "conduction_bottom_at": "zone-boundary point k = (0, 0.5, 0.5)", "least_direct_gap_eV": 2.44, "least_direct_gap_at": "zone-boundary point k = (0, 0.5, 0.5)", "band_gap_with_spin_orbit_eV": 2.05, "least_direct_gap_with_spin_orbit_eV": 2.3}, "ground_state": {"method": "r²SCAN+rVV10", "program": "dft", "energy_above_hull_meV_per_atom": 53, "band_gap_eV": 1.41, "band_gap_with_spin_orbit_eV": 1.27, "magnetic_order": "none"}, "run_times": {"this_property": ["HSE06 single point with band energies (7 atoms, 54 k-points, bands at 7 k-points): 38 s on 16 vCPUs (Intel Xeon).", "HSE06 single point (7 atoms, 16 k-points): 13 s on 16 vCPUs (Intel Xeon).", "HSE06+SOC single point (7 atoms, 16 k-points): 93 s on 16 vCPUs (Intel Xeon).", "Together these used 38 vCPU-minutes."]}}